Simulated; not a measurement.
{"formula": "Ba3Ga2Bi4", "space_group": "C2/c", "property": "spin–orbit splittings at the band edges", "method": {"name": "r²SCAN with spin–orbit coupling", "program": "dft", "known_error": "In our tests on 11 semiconductors with no atom heavier than tellurium, r²SCAN's split-off energies were typically 5% under the measured ones (in Carrier and Wei, arXiv:cond-mat/0403409), while its gaps are usually too narrow, and its spin splittings have had only one test against measurement (Sakano et al., arXiv:1205.3005)."}, "notes": ["The bands, and so the gap, were made self-consistent with spin–orbit coupling, with no atom moved.", "The remaining notes are on the crystal's structure and ground state.", "Without spin–orbit coupling, the gap in r²SCAN+rVV10 of a compound of Pb, Bi or Po can be far wider than the real one, as it is in PbTe and Bi₂Te₃.", "With spin–orbit coupling a gap in r²SCAN+rVV10 is usually too narrow, so it needn't be nearer the real one than the gap without."], "caution": "The crystal's structure or ground state is in some doubt; see the notes after the results.", "values": {"r²SCAN_gap_without_the_coupling_eV": 0.26, "r²SCAN_gap_with_the_coupling_eV": 0.0}, "structure": {"cell": {"a": 15.194, "b": 11.827, "c": 7.552, "beta": 89.24}, "sites": [["Ba", "4e", 0, 0.1032, 0.25], ["Ba", "8f", 0.125, 0.3783, 0.5265], ["Ga", "8f", 0.2043, 0.1162, 0.9277], ["Bi", "8f", 0.119, 0.3222, 0.0196], ["Bi", "8f", 0.1545, 0.0881, 0.5809]], "relaxed_in": "r²SCAN+rVV10", "starting_structure": "a guess, made by putting other elements into a known structure and scaling its cell"}, "ground_state": {"method": "r²SCAN+rVV10", "program": "dft", "energy_above_hull_meV_per_atom": 78, "magnetic_order": "none"}, "notes_on_the_results": {"notes": ["With the coupling any gap is under 0.05 eV in this functional, so there are no band edges to tell of.", "The remaining notes are on the crystal's structure and ground state.", "Started from a learned potential's guess instead, DFT relaxes the crystal into another form, with space group C2/c and 37.71 Å³ per atom, which is 3 meV per atom lower.", "Spin–orbit coupling takes the ground state's density of states at the Fermi level from 0.00 to 0.04 per eV per atom."]}, "run_times": {"this_property": ["r²SCAN single point (18 atoms, 16 k-points): 49 s on 4 vCPUs (Intel Xeon).", "r²SCAN single point (18 atoms, 72 k-points): 18 s on 16 vCPUs (Intel Xeon).", "r²SCAN single point with band energies, 4 runs (18 atoms, 32 k-points): from 28 s (bands at 32 k-points) to 43 s (bands at 81 k-points) on 16 vCPUs (Intel Xeon), summing to 2.4 min.", "r²SCAN+SOC single point with band energies (18 atoms, 24 k-points, with a search for the band edges over many further k-points): 1.8 min on 16 vCPUs (Intel Xeon).", "Together these used 75 vCPU-minutes."]}}